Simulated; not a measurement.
{"formula": "LiAgHgCl4", "space_group": "Imma", "property": "effective masses", "method": {"name": "r²SCAN without spin–orbit coupling or phonons, as the bare bands' conductivity masses, averaged over each edge's carriers at 300 K", "program": "The DFT code and BoltzTraP2 26.3.1", "known_error": "In our tests against HSE06 with spin–orbit coupling, r²SCAN's mean masses were 8% off for the electrons of 12 semiconductors and 13% off for the holes of nine, which were mostly too light."}, "notes": ["A carrier's mass is the harmonic mean over directions.", "The distance to the next band is the least at one k-point, among the states within 0.1 eV of the edge.", "Spin–orbit coupling on its heavy atoms can change the masses markedly.", "The remaining notes are on the crystal's structure and ground state.", "r²SCAN puts Cu's and Ag's filled d levels too high, so such a compound's gap is typically 1 to 2 eV too narrow, and can close."], "values": {"electron_mass_mₑ": 0.4, "electron_masses_by_direction_mₑ": {"along a": 0.38, "along c": 0.4, "along b": 0.42}, "electron_density_of_states_mass_mₑ": 0.39, "effective_density_of_conduction_states_at_300_K_per_cm3": 6.1e+18, "conduction_bottom_at": "Γ", "distance_to_the_next_conduction_band_eV": 0.36, "hole_mass_mₑ": 3.0, "hole_masses_by_direction_mₑ": {"along c": 2.5, "along a": 3.1, "along b": 3.4}, "hole_density_of_states_mass_mₑ": 8.6, "effective_density_of_valence_states_at_300_K_per_cm3": 6.3e+20, "valence_top_at": "Γ", "distance_to_the_next_valence_band_eV": 0.0}, "structure": {"cell": {"a": 7.656, "b": 7.849, "c": 11.078}, "sites": [["Li", "4a", 0, 0, 0], ["Ag", "4c", 0.25, 0.25, 0.25], ["Hg", "4e", 0, 0.25, 0.629], ["Cl", "8h", 0, 0.0066, 0.2319], ["Cl", "8i", 0.2302, 0.25, 0.0024]], "relaxed_in": "r²SCAN", "starting_structure": "a calculated one from the Alexandria database"}, "ground_state": {"method": "r²SCAN", "program": "dft", "energy_above_hull_meV_per_atom": 28, "magnetic_order": "none"}, "run_times": {"this_property": ["r²SCAN single point with band energies, 2 runs (14 atoms, 3×3×3 k-mesh): 18 s (bands at 34 k-points) and 33 s (bands at 38 k-points) on 4 vCPUs (Intel Xeon).", "r²SCAN single point with band energies, 4 runs (14 atoms, 3×3×3 k-mesh): from 7 s (bands at 238 k-points) to 31 s (bands at 320 k-points) on 16 vCPUs, summing to 62 s.", "BoltzTraP2, band interpolation and Boltzmann transport (14 atoms, 6 bands, 533 irreducible k-points): 17 s on 4 vCPUs (AMD EPYC).", "Together these used 21 vCPU-minutes."]}}